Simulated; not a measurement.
{"formula": "Cs3Mn2Br2Cl5", "space_group": "I4/mmm", "property": "band gap", "method": {"name": "HSE06, without phonons or spin–orbit coupling", "program": "dft"}, "notes": ["Whether the gap is direct is judged in the zone of the magnetic cell, which is twice as large as the crystal's primitive cell and folds its bands.", "Excitations within a partly filled d shell can absorb light far below this gap.", "The remaining notes are on the crystal's structure and ground state.", "r²SCAN+U+rVV10 can choose the wrong magnetic order, or give one to a crystal that really has none."], "structure": {"cell": {"a": 5.135, "c": 27.563}, "sites": [["Cs", "2a", 0, 0, 0], ["Cs", "4e", 0, 0, 0.1789], ["Mn", "4e", 0, 0, 0.4071], ["Br", "4e", 0, 0, 0.3102], ["Cl", "2b", 0, 0, 0.5], ["Cl", "8g", 0, 0.5, 0.0909]], "relaxed_in": "r²SCAN+U+rVV10 (U = 1.7 eV on Mn)", "starting_structure": "a calculated one from the Alexandria database"}, "values": {"band_gap_eV": 5.18, "gap_type": "indirect", "least_direct_gap_eV": 5.34, "sizes_of_the_largest_moments_within_atomic_spheres_μB": {"Mn": 4.5}}, "ground_state": {"method": "r²SCAN+U+rVV10", "program": "dft", "energy_above_hull_meV_per_atom": 0, "band_gap_eV": 4.48, "magnetic_order": "antiferromagnetic"}, "notes_on_the_results": {"on_the_method": {"known_error": "We have no test on such salts of divalent manganese, and in our tests on ten ionic halides without moments, to which it gave 4 to 6 eV, HSE06 was 1.1 to 2.6 eV narrower than the measured band gap."}}, "run_times": {"this_property": ["HSE06 single point with band energies (24 atoms, 15 k-points, bands at 7 k-points, spin-polarised): 76 s on 32 vCPUs (AMD EPYC)."]}}